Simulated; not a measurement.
{"formula": "HfFeIrSn", "space_group": "F-43m", "property": "orbital make-up of the electronic states", "method": {"name": "r²SCAN, with Löwdin's projections of the states", "program": "our DFT code", "known_error": "In our tests on 61 crystals, our DFT code and VASP agreed within 0.05 eV on a centre and 1 point on a share nine times in ten, but another choice of orbitals often changes a share by 10 to 60% of itself, and typically moves a centre by 0.1 eV, or by 0.3 for an early metal's d and 0.7 for a metal's p."}, "notes": ["Our DFT code projects the states on free atoms' orbitals, made orthogonal by Löwdin's method, and our own script averages over energy, so counts and shares are approximate.", "A shell's centre is the mean energy of the middle 80% of its filled states, over all its element's atoms, and its marks are the means around their 10% and 90% points. Its count includes its share of the bonds, so a formally empty shell has one too.", "Energies are from the Fermi level, and states are counted down to −12 eV, or −17 for Hf 5d, Sn 5s and Sn 5p. A shell may have gaps between its marks, so its centre is a mean and needn't be a level. Weight in a distant band can pull a mark far out, and the centre too.", "Densities of states are of both spins, and are converged to about 5%, except beside narrow peaks and in dips. Those at the Fermi level are averaged over about 0.1 eV, so beside a steep edge they take in its tail.", "The rest of the states lies in shells that aren't named, such as most elements' outer s, or in no orbital, as between the atoms. Most metals' empty p shells aren't projected on, so their neighbours' counts and shares take in part of that weight.", "These states are calculated without spin–orbit coupling, which would split Hf 5d, Ir 5d and Sn 5p.", "The remaining notes are on the crystal's structure and ground state.", "r²SCAN puts the magnetic metals Cr, Fe and Co too low in energy beside many of their compounds, so one that has been made can seem unstable, most of all where that element is among its competing phases.", "r²SCAN can give a metal moments that are too large, or that the real one lacks, and can choose the wrong order."], "caution": "The crystal's structure or ground state is in some doubt; see the notes after the results.", "structure": {"cell": {"a": 6.401}, "sites": [["Hf", "4a", 0, 0, 0], ["Fe", "4c", 0.25, 0.25, 0.25], ["Ir", "4d", 0.75, 0.75, 0.75], ["Sn", "4b", 0.5, 0.5, 0.5]], "relaxed_in": "r²SCAN", "starting_structure": "a calculated one from the Open Quantum Materials Database"}, "values": {"filled_shells": {"Hf 5d": {"electrons_per_atom": 3.1, "centre_eV": -3.02, "lower_mark_eV": -6.6, "upper_mark_eV": -0.8}, "Fe 3d": {"electrons_per_atom": 7.0, "centre_eV": -1.71, "lower_mark_eV": -3.7, "upper_mark_eV": -0.3}, "Ir 5d": {"electrons_per_atom": 8.1, "centre_eV": -3.3, "lower_mark_eV": -5.1, "upper_mark_eV": -1.4}, "Sn 5s": {"electrons_per_atom": 1.3, "centre_eV": -8.99, "lower_mark_eV": -10.3, "upper_mark_eV": -4.3}, "Sn 5p": {"electrons_per_atom": 3.0, "centre_eV": -4.27, "lower_mark_eV": -6.4, "upper_mark_eV": -1.3}}, "states_at_the_fermi_level_per_eV_per_atom": 0.37, "mean_states_per_eV_per_atom_in_ranges_from_the_fermi_level": {"−1.5 to 0 eV": 0.85, "−0.3 to 0 eV": 0.82, "0 to 0.3 eV": 0.28, "0 to 1.5 eV": 0.29}, "shares_at_the_fermi_level_percent": {"Fe 3d": 52, "Ir 5d": 16, "Hf 5d": 15, "Sn 5p": 8, "Sn 5s": 1, "the rest": 8}, "states_at_the_fermi_level_per_eV_per_atom_of_its_element": {"Hf 5d": 0.22, "Fe 3d": 0.77, "Ir 5d": 0.23, "Sn 5s": 0.016, "Sn 5p": 0.12}}, "ground_state": {"method": "r²SCAN", "program": "our DFT code", "energy_above_hull_meV_per_atom": 135, "magnetic_order": "antiferromagnetic"}, "notes_on_the_results": {"notes": ["Within 1.5 eV of the Fermi level the density of states, per eV and atom and averaged over about 0.1 eV, is highest (1.21) at −1.00 eV. It stays above half of that from −1.28 to −0.08 eV. Within 1.5 eV of the Fermi level it is lowest (0.23) at +0.85 eV.", "The remaining notes are on the crystal's structure and ground state.", "In its magnetic order, a distortion strains the crystal by up to 0.5%, which is averaged out in the structure that is given."]}, "run_times": {"this_property": ["Our DFT code, r²SCAN single point with density of states (8 atoms, 384 k-points, 2,250-point k-mesh for the density of states, spin-polarised): 30 s on 16 vCPUs (AMD EPYC)."]}}